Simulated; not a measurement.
{"step": "AlH2(Cp)* → AlH(Cp)* + H*", "abbreviations": {"Cp": "cyclopentadienyl, C5H5"}, "face": "Al₃Ta(110)", "about": "Part of a network of reactions for the thermal atomic layer deposition of Al3Ta on itself. The slab was cut from the crystal at rev-vdW-DF2's lattice (a = 3.846, c = 8.550 Å), and is 8.1 Å thick, with its lowest 57% of atoms held and Al outermost. In rev-vdW-DF2 it had the lowest surface energy of 23 endings of 9 low-index faces that aren't polar, each in its smallest cell, at chemical potentials midway between those of the film's equilibria with its two neighbouring solids. In rev-vdW-DF2's tests of this slab with Cl, CO and an adatom, a finer k-mesh than the energies' moved an energy of adsorption by up to 0.01 eV (0.7%), a wider cell (where the site was the same) by 0.01 eV (0.6%), and more held layers by 0.04 eV (2.3%), where the percentages are of those energies' mean size.", "method": "Plane-wave PAW DFT in our DFT code. rev-vdW-DF2 made the structures and vibrations, from starts that learned potentials proposed, and r²SCAN+rVV10, optB88-vdW and RPBE are single points on those structures. optB88-vdW is close kin to rev-vdW-DF2, so their agreement shows little, and RPBE has no dispersion, so it binds large fragments too weakly. A star marks what is adsorbed. Each fragment is alone in its cell on a clean face, where a film that grows is crowded and rough. Energies are electronic, with no zero-point energy unless they say so. The slab is Al66Ta18, with its lowest 48 atoms held, in a cell of 1.40 nm² by 25 Å, with a dipole correction. Its k-mesh is 2×2 shifted for structures and 3×3 for energies, which are extrapolated from a Gaussian smearing of 0.2 eV. Each energy had a search for lower electronic states. rev-vdW-DF2's also tested for a magnet, and the other methods have spin only where it found one. Wavenumbers are with the slab held still, so by the reduced mass the stretch of a bond to one of its atoms is too low, by up to about half where that atom is much the lighter. Reactants and products are each at their lowest found, and apart, from runs that aren't among those timed here. Free molecules and solids were relaxed in rev-vdW-DF2 too, in cells and meshes of their own, and each method has one cutoff for them and the slab. Atoms count as bonded within 1.22 times the sum of their covalent radii plus 0.1 Å, and hollows of different stacking aren't told apart.", "search": "The learned potential PET-MAD began 18 scans and 40 guesses with the bonds half made, and refined the lowest, which it also tried at 24 other places. Another learned potential climbed from 32 copies of the lowest tops. DFT tried 2 of the lowest paths, and a lower one may exist. Moves between sites and conformers are taken to be faster than the step. One calculator jumped between all these structures, which is the likely cause of any warning on its trajectory's energy.", "known_errors": ["Against 15 barriers of small molecules on Ru, Rh, Ir and NiAl, derived from measurements (three are those of functionals that match molecular beams, one of them RPBE), the mean absolute error was 0.41 eV (46% of the mean size) in rev-vdW-DF2, 0.50 (55%) in r²SCAN+rVV10, 0.35 (39%) in optB88-vdW and 0.16 (18%) in RPBE. On average rev-vdW-DF2 put the 7 from the gas 0.56 eV (77%) too low, the 5 splittings on the surface 0.29 eV (31%) too low and the 3 recombinations 0.28 eV (22%) too high. In rev-vdW-DF2, 29 differences between them of over 0.2 eV (0.87 on average) were 58% off, and 86% had the right sign. So rev-vdW-DF2 missed our pass mark (0.2 eV and 25%, with differences under 50% off and 85% right in sign). RPBE met it. Trends between faces are barely tested. No measured case had a halogen, a precursor or a large ligand, or was on Mo or a silicide.", "In all 26 whole reactions that were checked against tabulated enthalpies (of metal halides, carbonyls and RuO₄), all four methods put the way from the gaseous precursor to the film too far uphill, by a mean 1.6 to 1.9 eV a molecule (47% to 57% of the mean size). Their spread doesn't show this error, and how it's shared among the steps is unknown.", "A random 162 steps were searched again on PET-MAD alone, about three times as hard and from another seed. In rev-vdW-DF2 its top was over 0.1 eV lower (about 14% of a typical barrier) in 24, and that much higher in 11. Only 10 of the lower ones were converged saddles that lead to the products, and those were at most 0.5 eV lower.", "As a test of the program alone, VASP made r²SCAN+rVV10 single points on the same structures for 1099 steps of smaller fragments without spin. Its barriers differed from our DFT code's by a mean 0.004 eV (0.6% of their mean size), and by at most 0.03."], "outcome": "The top is a saddle that was converged on DFT's forces, with a negative curvature along its mode. DFT relaxations from its two sides gave the structures before and after it. Those could stop at 0.05 eV/Å, so either may be a shelf and no true minimum.", "top_above_the_reactants_eV": {"rev-vdW-DF2": 0.72, "r²SCAN+rVV10": 0.78, "optB88-vdW": 0.74, "RPBE": 0.68, "range": "0.10 eV, 14% of their mean size (0.06 eV without RPBE)"}, "top_above_the_free_molecule_eV": {"rev-vdW-DF2": -1.78, "r²SCAN+rVV10": -1.96, "optB88-vdW": -1.7, "RPBE": -0.88, "range": "1.08 eV, 68% of their mean size (0.26 eV without RPBE)", "signs": "agree"}, "reaction_energy_eV": {"rev-vdW-DF2": 0.76, "r²SCAN+rVV10": 0.83, "optB88-vdW": 0.78, "RPBE": 0.71, "range": "0.12 eV, 16% of their mean size (0.07 eV without RPBE)", "signs": "agree"}, "rates": {"about": "By transition-state theory, at kT/h over the highest in free energy of the top and the two sides, with no tunnelling, diffusion or count of equivalent paths. Where two fragments meet, a constant is per site, and is to be multiplied by both coverages. The adsorbate's atoms vibrate harmonically on a rigid slab, with imaginary modes and those under 50 cm⁻¹ raised to that, which understates the entropy of what is loosely bound.", "°C": [200, 300, 400], "forward": {"rev-vdW-DF2_zero_point_change_to_the_top_eV": -0.08, "rev-vdW-DF2_prefactor_over_the_top_at_300_°C_per_s": "2.5e+13", "log10_rate_constant_per_s": {"rev-vdW-DF2": [5.9, 7.3, 8.4], "r²SCAN+rVV10": [5.2, 6.7, 7.8], "optB88-vdW": [5.7, 7.1, 8.2], "RPBE": [6.4, 7.8, 8.7], "range": [1.2, 1.1, 0.9], "range_without_RPBE": [0.7, 0.6, 0.6]}}, "backward": "In every method its free energy only falls, so it's at the theory's ceiling of kT/h, about 1e13 per s.", "from_the_gas": {"about": "Of an ideal gas that is trapped at every collision, and then either leaves or takes this step, on 15 sites a nm².", "collisions_per_site_and_s_at_10_Pa": [8300.0, 7600.0, 7000.0], "log10_chance_per_collision": {"rev-vdW-DF2": [0.0, 0.0, 0.0], "r²SCAN+rVV10": [0.0, 0.0, 0.0], "optB88-vdW": [0.0, 0.0, 0.0], "RPBE": [0.0, 0.0, 0.0], "range": [0.0, 0.0, 0.0], "range_without_RPBE": [0.0, 0.0, 0.0]}}}, "in_rev-vdW-DF2": {"apart": {"AlH2(Cp)*": "Al to 2 Al and 1 Ta; H to 1 Al (×2)", "AlH(Cp)*": "Al to 3 Al and 1 Ta; H to 1 Al", "H*": "H to 2 Al"}, "along_the_path": {"before": {"eV_against_the_top_on_the_structures_mesh": -0.71, "parting_Al1–H13_Å": 1.77, "bonded": "Al to 2 Al and 1 Ta; H to 1 Al (×2)"}, "top": {"eV_against_the_top_on_the_structures_mesh": 0.0, "parting_Al1–H13_Å": 3.1, "bonded": "Al to 3 Al and 1 Ta; H to 1 Al (×2)"}, "after": {"eV_against_the_top_on_the_structures_mesh": -0.01, "parting_Al1–H13_Å": 3.28, "bonded": "Al to 3 Al and 1 Ta; H to 1 Al; H to 2 Al"}}, "at_the_top": {"bonds_to_the_slab_Å": {"Al1–Ta(s)": [2.6], "Al1–Al(s)": [2.6, 2.82, 2.97], "H12–Al(s)": [1.8], "H13–Al(s)": [1.72]}, "own_bonds_Å": {"Al1–C2": 2.48, "Al1–C4": 2.1, "C2–C4": 1.45, "C4–C6": 1.44, "C6–C8": 1.4, "C2–C10": 1.4, "C8–C10": 1.43, "Al1–H12": 1.77}, "bader_charge_e": -1.23, "bader_charges_e": {"Al1": 1.14, "C2": -0.15, "C4": -0.47, "C6": -0.09, "C8": -0.16, "C10": -0.13}, "work_function_eV": {"clean": 4.01, "with_it": 3.69}, "d_band_centre_of_the_bonded_atoms_when_clean_eV": 0.47, "largest_move_of_a_slab_atom_Å": 0.18, "wavenumbers_cm-1": "391i 46 54 72 129 135 175 213 247 420 498 531 586 609 731 752 769 818 821 853 878 974 990 1043 1052 1084 1105 1236 1255 1316 1319 1361 1397 1442 3084 3104 3115 3126 3131", "structure_Å": "Al1 0.00 0.00 1.31; C2 -0.76 1.55 3.10; H3 -1.76 1.20 3.32; C4 0.46 0.77 3.21; H5 0.55 -0.15 3.80; C6 1.55 1.66 2.91; H7 2.61 1.39 2.94; C8 1.02 2.91 2.58; H9 1.60 3.81 2.36; C10 -0.40 2.84 2.69; H11 -1.09 3.68 2.54; H12 -1.04 -1.35 1.80; H13 2.70 -1.53 1.38; Ta(s) 0.27 0.27 -1.25; Al(s) -1.13 2.41 -0.01; Al(s) 1.65 -1.93 0.08; Al(s) -1.17 -2.00 0.13"}}, "notes": ["No barrier was sought between the gas and its adsorbed state.", "In rev-vdW-DF2, r²SCAN+rVV10, optB88-vdW the top lies below the reactants or the products, so the barrier is only the rise to the higher of those."], "run_times": ["a search for a fragment's poses with the learned potential PET-MAD (97 atoms): 903 s on 16 vCPUs (Intel Xeon).", "a search for a step's saddles with the learned potential PET-MAD (97 atoms): 874 s on 16 vCPUs (AMD EPYC).", "rev-vdW-DF2 search for a saddle and its ends in our DFT code, with the learned potential PET-MAD choosing the steps, 2 runs (97 atoms): 525 to 548 s each on 16 vCPUs (Intel Xeon).", "rev-vdW-DF2 relaxation of a slab in our DFT code (84 atoms): 35 s on 16 vCPUs (AMD EPYC).", "rev-vdW-DF2 single point on a slab in our DFT code, with a search for lower electronic states, 3 runs (84 to 97 atoms): 18 to 509 s each on 16 vCPUs (AMD EPYC, Intel Xeon).", "r²SCAN+rVV10 single point on a slab in our DFT code, with a search for lower electronic states, 2 runs (84 to 97 atoms): 126 to 393 s each on 16 vCPUs (AMD EPYC, Intel Xeon).", "optB88-vdW single point on a slab in our DFT code, with a search for lower electronic states, 2 runs (84 to 97 atoms): 29 to 45 s each on 16 vCPUs (AMD EPYC).", "RPBE single point on a slab in our DFT code, with a search for lower electronic states, 2 runs (84 to 97 atoms): 28 to 104 s each on 16 vCPUs (AMD EPYC, Intel Xeon).", "searches for saddles and their ends with a learned potential, and not DFT (97 atoms): 26 s on one shared H100.", "rev-vdW-DF2 force constants of an adsorbate by finite differences in our DFT code, 3 runs (97 atoms): 278 to 399 s each on 16 vCPUs (AMD EPYC)."]}